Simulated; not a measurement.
{"formula": "K3NaP2O6F2", "space_group": "P-3m1", "property": "Seebeck coefficient against doping and temperature", "of": {"carriers": "holes"}, "method": {"name": "Boltzmann equation at a constant relaxation time, on HSE06's bands with spin–orbit coupling, as our own script fitted them to its levels and r²SCAN's", "program": "The DFT code and BoltzTraP2 26.3.1", "known_error": "In our only tests with gaps over 1 eV in r²SCAN, on three oxides and TiCoSb, whose gaps reach 2.2 eV, it fell short of all 14 measured coefficients, typically by a third."}, "notes": ["BoltzTraP2 interpolated the bands from 61 k-points that symmetry leaves distinct, and misses further points near the edges by about 1 meV.", "Each mass is that of one parabolic band with as many holes and the same conductivity or Seebeck coefficient.", "While one sign of carrier conducts, the coefficient depends on how the relaxation time changes with energy, and not on its length. The second set of values has scattering in proportion to the density of states, which in doped crystals missed measurements by more, nearly always falling short, and sometimes had the wrong sign.", "The highest power factor is sought among the dopings of 10¹⁷ to 10²¹ per cm³ that give the coefficient the carriers' own sign, and leave the Fermi level within 0.5 eV of the gap.", "Doping only moves the Fermi level in the static crystal's bands, which is crude at 10²¹ per cm³. Phonon drag and polarons are left out, and whether the crystal can be so doped or so heated isn't calculated.", "The remaining notes are on the crystal's structure and ground state.", "The gap in r²SCAN is typically 20 to 30% too narrow, by our tests."], "caution": "Some of these results are doubtful; see the notes after them.", "structure": {"cell": {"a": 5.73, "c": 7.351}, "sites": [["K", "1a", 0, 0, 0], ["K", "2d", "1/3", "2/3", 0.3317], ["Na", "1b", 0, 0, 0.5], ["P", "2d", "1/3", "2/3", 0.7554], ["O", "6i", 0.1857, 0.8143, 0.7062], ["F", "2d", "1/3", "2/3", 0.9771]], "relaxed_in": "r²SCAN", "starting_structure": "a measured one from the Crystallography Open Database"}, "values": {"net_doping_per_cm3": [1e+18, 1e+19, 1e+20, 1e+21], "seebeck_coefficient_microvolt_per_K": {"300 K": [660, 462, 265, 99], "600 K": [741, 543, 345, 157], "900 K": [779, 580, 382, 186]}, "seebeck_coefficient_with_scattering_by_density_of_states_microvolt_per_K": {"300 K": [627, 428, 230, 49], "600 K": [692, 494, 296, 106], "900 K": [733, 535, 337, 141]}, "seebeck_coefficient_by_axis_microvolt_per_K": {"a": {"300 K": [660, 462, 265, 100], "600 K": [741, 543, 345, 157], "900 K": [779, 580, 382, 186]}, "c": {"300 K": [616, 419, 227, 93], "600 K": [727, 529, 333, 159], "900 K": [780, 584, 388, 199]}}, "conductivity_over_relaxation_time_1e18_per_ohm_m_s": {"300 K": [0.0098, 0.098, 0.97, 8.6], "600 K": [0.0082, 0.082, 0.81, 7.3], "900 K": [0.0064, 0.064, 0.63, 5.7]}, "conductivity_over_relaxation_time_by_axis_1e18_per_ohm_m_s": {"a": {"300 K": [0.015, 0.15, 1.5, 13], "600 K": [0.012, 0.12, 1.2, 11], "900 K": [0.0096, 0.096, 0.95, 8.6]}, "c": {"300 K": [5.1e-05, 0.0005, 0.0046, 0.031], "600 K": [3.3e-05, 0.00033, 0.0032, 0.027], "900 K": [2.5e-05, 0.00025, 0.0025, 0.023]}}, "fermi_level_below_the_valence_band_top_eV": {"300 K": [-0.14, -0.08, -0.02, 0.08], "600 K": [-0.34, -0.22, -0.09, 0.05], "900 K": [-0.55, -0.38, -0.19, 0.0]}, "conductivity_mass_in_electron_masses": {"300 K": [2.9, 2.9, 2.9, 3.3], "600 K": [3.4, 3.5, 3.5, 3.9], "900 K": [4.4, 4.4, 4.4, 4.9]}, "seebeck_mass_in_electron_masses": {"300 K": [3.6, 3.6, 3.6, 3.6], "600 K": [3.4, 3.4, 3.4, 3.3], "900 K": [3.0, 3.0, 3.0, 2.8]}, "highest_power_factor_over_relaxation_time_1e10_W_per_m_K2_s": {"300 K": 9.0, "600 K": 18, "900 K": 20}, "doping_at_that_power_factor_per_cm3": {"300 K": 4e+20, "600 K": 8e+20, "900 K": 1e+21}, "seebeck_coefficient_at_that_power_factor_microvolt_per_K": {"300 K": 147, "600 K": 172, "900 K": 189}, "gap_of_these_bands_eV": 6.51}, "ground_state": {"method": "r²SCAN", "program": "dft", "energy_above_hull_meV_per_atom": 0, "magnetic_order": "none"}, "notes_on_the_results": {"notes": ["The bands are r²SCAN's, corrected by a fit to HSE06's own levels at 47 k-points. Near the edges the fit misses a point that is left out of it by about 1 meV, on average.", "The bands have a gap of 6.51 eV, against a gap of 5.44 eV in r²SCAN with spin–orbit coupling.", "Within 0.3 eV of their top, the valence bands have maxima at Γ (one valley) and at A (one valley, 0.09 eV lower). Valleys with a barrier of under 15 meV between them count as one.", "The values without an axis are for grains of all orientations side by side. It can conduct under 5% as well along c as it does at best, so the coefficient there is of little use."]}, "run_times": {"this_property": ["r²SCAN+SOC single point with band energies, 4 runs (14 atoms, 48 k-points): from 6 s (bands at 6 k-points) to 18 s (bands at 42 k-points) on 16 vCPUs, summing to 43 s.", "Gaussian-process model of a hybrid's correction to the bands, 3 runs: 1 s each on 4 vCPUs (AMD EPYC), summing to 3 s.", "HSE06+SOC single point with band energies, 2 runs (14 atoms, 18 k-points, light settings): 90 s (bands at 23 k-points) and 1.8 min (bands at 18 k-points) on 16 vCPUs (AMD EPYC).", "BoltzTraP2, band interpolation and Boltzmann transport (14 atoms, 7 bands, 61 irreducible k-points): 4 s on 4 vCPUs (AMD EPYC).", "BoltzTraP2, band interpolation and search for valleys (14 atoms, 7 bands, 61 irreducible k-points): 2 s on 4 vCPUs (AMD EPYC).", "Together these used 65 vCPU-minutes."]}}